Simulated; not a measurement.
{"formula": "GaAlO3", "space_group": "C2/m", "property": "core-level shift in X-ray photoemission", "of": {"line": "Al 2p", "reference": "aluminium, in space group 225"}, "method": {"name": "r²SCAN without spin–orbit coupling, with a core electron taken out of one atom in a supercell of 60 atoms, and the valence electrons relaxed (ΔSCF). Our own script subtracts the reference crystal's result", "program": "VASP 6.6.1, with our DFT code and pydefect 0.10.1 for a charged supercell's images", "known_error": "In our tests on 16 lines of oxides with a gap, 11 shifts were 0.4 to 1.5 eV above the measured ones, by 1.1 on average, and the others, which were Ti's and those of the narrow-gap Bi₂O₂Se, were up to 0.8 below them."}, "notes": ["The hole leaves the supercell charged. The screening part includes a correction of +0.73 eV for its periodic images, with the electrons' permittivity of 3.3 to 3.4 that our DFT code gives in r²SCAN.", "Where Al is bonded to oxygen or fluorine, as here, its line is less sure than usual. In our tests on oxides, a second code's shifts differed from VASP's by 0.3 to 0.5 eV.", "Counted from the valence band's top, as the known error's measurements of such crystals are too, a shift tells as much of that top as of the atom's charge. Counted from the Fermi level, as most spectra are, the line would lie higher by up to that top's real distance from the conduction band. The top is r²SCAN's, whose error differs between kinds of state, so a small shift between two crystals with unlike tops may be the functional's.", "A positive shift is a higher binding energy than the reference's. The initial-state part is from the level's depth in the ground state, and the screening part is positive where the hole is screened less well than in the reference. Satellites, vibrations and surfaces are left out.", "The level's depth is from the crystal's own cell, and the screening part from two runs of the supercell with the same settings, with the hole and without. There the hole's atom is a species of its own, and the others may have softer PAW files.", "The reference was calculated at its measured structure.", "The remaining notes are on the crystal's structure and ground state.", "The gap in r²SCAN is typically 20 to 30% too narrow, by our tests."], "structure": {"cell": {"a": 12.003, "b": 2.954, "c": 5.724, "beta": 104.26}, "sites": [["Ga", "4i", 0.0915, 0, 0.2969], ["Al", "4i", 0.3399, 0, 0.1816], ["O", "4i", 0.1651, 0, 0.6174], ["O", "4i", 0.1751, 0, 0.0611], ["O", "4i", 0.4988, 0, 0.2409]], "relaxed_in": "r²SCAN", "starting_structure": "an ordered model of a disordered alloy, made by putting other elements into a structure from the Materials Project or the Crystallography Open Database and relaxing it with the learned potential PET-OMat"}, "values": {"binding_energy_from_the_valence_band_top_eV": 72.33, "binding_energy_shift_eV": -0.37, "initial_state_part_eV": -2.77, "screening_part_eV": 2.39, "counted_from": "the valence band's top", "reference_counted_from": "the Fermi level"}, "ground_state": {"method": "r²SCAN", "program": "our DFT code", "energy_above_hull_meV_per_atom": 2, "magnetic_order": "none"}, "run_times": {"this_property": ["Our DFT code, r²SCAN DFPT permittivity and Born charges with their ground state (10 atoms, 96 k-points, 96-point k-mesh for the density and further k-points of its own for the field's response): 9 s on 16 vCPUs (AMD EPYC).", "pydefect, image-charge correction: 1 s on 4 vCPUs (Intel Xeon).", "Its runs, timed or not, include those on its reference."]}}